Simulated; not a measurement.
{"formula": "Ba2RhZn6", "space_group": "P-3m1", "property": "optical response and colour of a metal", "method": {"name": "r²SCAN", "program": "dft", "known_error": "In our tests on 21 metals, its reflectance near 633 nm missed the measured one by 4 percentage points in the median, but by 19 to 28 in copper, TiN and AuAl₂, and in an earlier test by 38 in VN."}, "notes": ["The spectrum is that of independent particles, without local fields or spin–orbit coupling. The free electrons' damping isn't calculated, but taken as 0.1 eV. The transitions between bands are smeared by 0.1 eV, and their lifetimes, which would smooth peaks and dips, are left out.", "A reflectance is a flat surface's at normal incidence, and the colour is that of its mirror reflection in daylight. They and ε are means over polarisations. The film is free-standing and has that mean ε, and the sunlight is AM1.5G. The sphere is far smaller than the wavelength, and a value for a range is a mean over photon energy.", "The lowest plasmon is taken as the first energy at which ε₁ rises through zero with an ε₂ under 2, or under 5 if that zero is sharp. The strongest peak of energy loss can lie far higher. Over 8 eV ε₁ often grazes zero, so the plasmon can be many eV wide, and another zero could have counted. Its energy hasn't been tested against measurement."], "values": {"unscreened_plasma_energy_of_free_electrons_eV": 4.18, "least_unscreened_plasma_energy_over_polarisations_eV": 3.92, "polarisation_of_plasmon_and_onset": "along c", "lowest_plasmon_eV": 10.19, "interband_onset_eV": null, "reflectance_percent": {"450 nm": 56, "550 nm": 55, "633 nm": 57, "650 nm": 58}, "permittivity_at_633_nm": {"ε1": -5.4, "ε2": 13}, "interband_ε2": {"0.5 eV": 61, "0.75 eV": 40, "1 eV": 24, "1.25 eV": 19, "1.5 eV": 17, "2 eV": 13, "3 eV": 7.4, "5 eV": 4.4}, "plasmonic_quality_−ε1/ε2_at_633_nm": 0.4, "colour_CIELAB": {"L*": 79, "a*": 1, "b*": 1, "C*": 1}, "sunlight_absorbed_by_an_opaque_piece_percent": 39, "daylight_through_a_10_nm_film_percent": 34, "width_of_hyperbolic_range_eV": 0.0, "absorption_of_a_small_sphere_in_water_um2_per_um3": {"400 to 700 nm": 25, "700 to 1350 nm": 6.8}, "mean_interband_ε2_from_800_to_2500_nm": 30}, "structure": {"cell": {"a": 6.469, "c": 5.797}, "sites": [["Ba", "2d", "1/3", "2/3", 0.1723], ["Rh", "1a", 0, 0, 0], ["Zn", "6i", 0.1487, 0.8513, 0.675]], "relaxed_in": "r²SCAN", "starting_structure": "a calculated one from the Alexandria database"}, "ground_state": {"method": "r²SCAN", "program": "dft", "energy_above_hull_meV_per_atom": 130, "magnetic_order": "none"}, "notes_on_the_results": {"notes": ["The free electrons' plasma energy is 4.18 eV (3.9 across c and 4.7 along c). The plasmon is given for light polarised along c, where the crystal conducts best. With the transitions between bands, the lowest plasmon lies at 10.19 eV, where that polarisation's ε₁ rises through zero and ε₂, with the free electrons' part, is 0.76.", "Up to 8 eV, the mean ε₂ of the transitions between bands has a local peak of 2.6 at 7.4 eV. For light polarised along c, the ε₂ of the transitions between bands is already over 1 at 0.3 eV, the lowest energy that is looked at, so no onset is given. A clear window, in which it stays under 1 just above the plasmon, is looked for only where the plasmon lies under 5 eV.", "At 633 nm, by axis, ε is −1.8 + 14i across c and −13 + 12i along c. Depending on the polarisation, it reflects 50% across c and 71% along c, a contrast of 20 points by the unrounded values.", "The absorption of a small sphere of it in water has no strong, clear peak between 0.5 and 5 eV, but rises to 103 μm² per μm³ by 5 eV. The sphere's plasmon needs ε₁ near −3.5 and a small ε₂."]}, "run_times": {"this_property": ["r²SCAN single point with independent-particle optics (9 atoms, 384 k-points, 131 bands, k·p interpolation between the k-points): 2.6 min on 4 vCPUs (Intel Xeon)."]}}